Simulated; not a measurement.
{"step": "CH3CH(CH3)N* + O* → CH3C(CH3)N* + OH*", "face": "Ni(111)", "about": "Part of a network of reactions for the thermal atomic layer deposition of Ni on itself. The slab was cut from the crystal at rev-vdW-DF2's lattice (a = 3.497 Å), and is 6.1 Å thick, with its lowest 50% of atoms held. It's a magnet in rev-vdW-DF2, with up to 0.7 μB on an atom, and the learned potentials that proposed its structures take no spin. In rev-vdW-DF2's tests of this slab with Cl, CO and an adatom, a finer k-mesh than the energies' moved an energy of adsorption by up to 0.01 eV (0.8%), a wider cell (where the site was the same) by 0.007 eV (0.4%), and more held layers by 0.01 eV (0.6%), where the percentages are of those energies' mean size. r²SCAN+rVV10 makes the clean slab a stronger magnet than rev-vdW-DF2 does (0.81 μB an atom against 0.65), and can stand apart on it: counted from CH₄ and H₂, it puts a C atom 0.48 eV higher, against at most 0.13 on the pure metals without spin.", "method": "Plane-wave PAW DFT in our DFT code. rev-vdW-DF2 made the structures and vibrations, from starts that learned potentials proposed, and r²SCAN+rVV10, optB88-vdW and RPBE are single points on those structures. optB88-vdW is close kin to rev-vdW-DF2, so their agreement shows little, and RPBE has no dispersion, so it binds large fragments too weakly. A star marks what is adsorbed. Each fragment is alone in its cell on a clean face, where a film that grows is crowded and rough. Energies are electronic, with no zero-point energy unless they say so. The slab is Ni64, with its lowest 32 atoms held, in a cell of 0.85 nm² by 22.5 Å, with a dipole correction. Its k-mesh is 2×2 shifted for structures and 3×3 shifted for energies, which are extrapolated from a Gaussian smearing of 0.2 eV. Each energy had a search for lower electronic states. rev-vdW-DF2's also tested for a magnet, and the other methods have spin only where it found one. Wavenumbers are with the slab held still, so by the reduced mass the stretch of a bond to one of its atoms is too low, by up to about half where that atom is much the lighter. Reactants and products are each at their lowest found, and apart, from runs that aren't among those timed here. Atoms count as bonded within 1.22 times the sum of their covalent radii plus 0.1 Å, and hollows of different stacking aren't told apart.", "search": "The learned potential PET-MAD began 18 scans and 40 guesses with the bonds half made, and refined the lowest, which it also tried at 24 other places. Another learned potential climbed from 32 copies of the lowest tops. DFT tried 3 of the lowest paths, and a lower one may exist. Moves between sites and conformers are taken to be faster than the step. One calculator jumped between all these structures, which is the likely cause of any warning on its trajectory's energy.", "known_errors": ["Against 15 barriers of small molecules on Ru, Rh, Ir and NiAl, derived from measurements (three are those of functionals that match molecular beams, one of them RPBE), the mean absolute error was 0.41 eV (46% of the mean size) in rev-vdW-DF2, 0.50 (55%) in r²SCAN+rVV10, 0.35 (39%) in optB88-vdW and 0.16 (18%) in RPBE. On average rev-vdW-DF2 put the 7 from the gas 0.56 eV (77%) too low, the 5 splittings on the surface 0.29 eV (31%) too low and the 3 recombinations 0.28 eV (22%) too high. In rev-vdW-DF2, 29 differences between them of over 0.2 eV (0.87 on average) were 58% off, and 86% had the right sign. So rev-vdW-DF2 missed our pass mark (0.2 eV and 25%, with differences under 50% off and 85% right in sign). RPBE met it. Trends between faces are barely tested. No measured case had a halogen, a precursor or a large ligand, or was on Mo or a silicide.", "A random 162 steps were searched again on PET-MAD alone, about three times as hard and from another seed. In rev-vdW-DF2 its top was over 0.1 eV lower (about 14% of a typical barrier) in 24, and that much higher in 11. Only 10 of the lower ones were converged saddles that lead to the products, and those were at most 0.5 eV lower.", "As a test of the program alone, VASP made r²SCAN+rVV10 single points on the same structures for 1099 steps of smaller fragments without spin. Its barriers differed from our DFT code's by a mean 0.004 eV (0.6% of their mean size), and by at most 0.03."], "outcome": "The top is a saddle that was converged on DFT's forces, with a negative curvature along its mode. DFT relaxations from its two sides gave the structures before and after it. Those could stop at 0.05 eV/Å, so either may be a shelf and no true minimum.", "top_above_the_reactants_eV": {"rev-vdW-DF2": 1.24, "r²SCAN+rVV10": 1.18, "optB88-vdW": 1.29, "RPBE": 1.33, "range": "0.15 eV, 12% of their mean size (0.11 eV without RPBE)"}, "reaction_energy_eV": {"rev-vdW-DF2": 0.15, "r²SCAN+rVV10": -0.15, "optB88-vdW": 0.17, "RPBE": 0.27, "range": "0.42 eV, 227% of their mean size (0.32 eV without RPBE)", "signs": "differ"}, "rates": {"about": "By transition-state theory, at kT/h over the highest in free energy of the top and the two sides, with no tunnelling, diffusion or count of equivalent paths. Where two fragments meet, a constant is per site, and is to be multiplied by both coverages. The adsorbate's atoms vibrate harmonically on a rigid slab, with imaginary modes and those under 50 cm⁻¹ raised to that, which understates the entropy of what is loosely bound.", "°C": [200, 300, 400], "forward": {"rev-vdW-DF2_zero_point_change_to_the_top_eV": -0.18, "rev-vdW-DF2_prefactor_over_the_top_at_300_°C_per_s": "1.1e+13", "log10_rate_constant_per_s": {"rev-vdW-DF2": [1.7, 3.8, 5.2], "r²SCAN+rVV10": [2.3, 4.2, 5.6], "optB88-vdW": [1.2, 3.3, 4.8], "RPBE": [0.8, 3.0, 4.5], "range": [1.5, 1.2, 1.1], "range_without_RPBE": [1.1, 0.9, 0.8]}}, "backward": {"rev-vdW-DF2_zero_point_change_to_the_top_eV": -0.11, "rev-vdW-DF2_prefactor_over_the_top_at_300_°C_per_s": "2.3e+12", "log10_rate_constant_per_s": {"rev-vdW-DF2": [2.0, 3.8, 5.1], "r²SCAN+rVV10": [-0.6, 1.6, 3.2], "optB88-vdW": [1.7, 3.6, 4.9], "RPBE": [2.3, 4.1, 5.3], "range": [2.9, 2.5, 2.1], "range_without_RPBE": [2.6, 2.2, 1.9]}}}, "in_rev-vdW-DF2": {"apart": {"CH3CH(CH3)N*": "N to 3 Ni", "O*": "O to 3 Ni", "CH3C(CH3)N*": "C to 1 Ni; N to 3 Ni", "OH*": "O to 3 Ni"}, "along_the_path": {"before": {"eV_against_the_top_on_the_structures_mesh": -1.06, "parting_C5–H6_Å": 1.11, "forming_H6–O12_Å": 2.62, "bonded": "N to 3 Ni; O to 3 Ni"}, "top": {"eV_against_the_top_on_the_structures_mesh": 0.0, "parting_C5–H6_Å": 1.42, "forming_H6–O12_Å": 1.23, "bonded": "N to 3 Ni; O to 3 Ni"}, "after": {"eV_against_the_top_on_the_structures_mesh": -0.76, "parting_C5–H6_Å": 3.17, "forming_H6–O12_Å": 0.97, "bonded": "N to 3 Ni; O to 3 Ni"}}, "at_the_top": {"bonds_to_the_slab_Å": {"N11–Ni(s)": [1.84, 1.84, 1.93], "O12–Ni(s)": [1.89, 1.9, 2.0]}, "own_bonds_Å": {"C1–C5": 1.52, "C5–C7": 1.52, "C5–N11": 1.38, "H6–O12": 1.23}, "bader_charge_e": -1.16, "bader_charges_e": {"C1": 0.02, "C5": 0.31, "C7": 0.02, "N11": -1.02, "O12": -0.96}, "work_function_eV": {"clean": 5.33, "with_it": 4.58}, "d_band_centre_of_the_bonded_atoms_when_clean_eV": -1.46, "moment_of_the_cell_μB": {"clean": 41.45, "with_it": 40.55}, "largest_move_of_a_slab_atom_Å": 0.12, "wavenumbers_cm-1": "1586i 79 109 118 172 193 235 255 273 327 409 448 512 574 589 837 920 945 1028 1063 1116 1191 1263 1313 1336 1357 1412 1416 1430 1435 2909 2912 2975 2978 3013 3018", "structure_Å": "C1 0.00 0.00 3.37; H2 -0.28 0.45 4.33; H3 0.60 -0.91 3.58; H4 0.64 0.70 2.81; C5 -1.24 -0.37 2.57; H6 -1.88 0.84 2.19; C7 -2.30 -1.15 3.31; H8 -3.19 -1.30 2.68; H9 -1.91 -2.15 3.59; H10 -2.59 -0.63 4.23; N11 -1.03 -0.70 1.25; O12 -2.35 1.57 1.31; Ni(s) -1.14 -2.14 0.11; Ni(s) -2.39 0.00 0.06; Ni(s) 0.16 0.02 0.05; Ni(s) -3.67 2.21 0.10; Ni(s) -1.10 2.25 0.06"}}, "run_times": ["a search for a fragment's poses with the learned potential PET-MAD (75 atoms): 652 s on 16 vCPUs (Intel Xeon).", "a search for a step's saddles with the learned potential PET-MAD (76 atoms): 764 s on 16 vCPUs (Intel Xeon).", "rev-vdW-DF2 search for a saddle and its ends in our DFT code, with the learned potential PET-MAD choosing the steps (76 atoms): 4,748 s on 16 vCPUs (Intel Xeon).", "rev-vdW-DF2 relaxation of a slab in our DFT code (64 atoms): 78 s on 16 vCPUs (AMD EPYC).", "rev-vdW-DF2 single point on a slab in our DFT code, with a search for lower electronic states, 3 runs (64 to 76 atoms): 145 to 324 s each on 16 vCPUs (AMD EPYC, Intel Xeon).", "r²SCAN+rVV10 single point on a slab in our DFT code, with a search for lower electronic states, 2 runs (64 to 76 atoms): 550 to 841 s each on 16 vCPUs (Intel Xeon).", "optB88-vdW single point on a slab in our DFT code, with a search for lower electronic states, 2 runs (64 to 76 atoms): 153 to 158 s each on 16 vCPUs (AMD EPYC).", "RPBE single point on a slab in our DFT code, with a search for lower electronic states, 2 runs (64 to 76 atoms): 191 to 316 s each on 16 vCPUs (Intel Xeon).", "searches for saddles and their ends with a learned potential, and not DFT (76 atoms): 19 s on one shared H100.", "rev-vdW-DF2 force constants of an adsorbate by finite differences in our DFT code, 2 runs (76 atoms): 650 to 1,032 s each on 16 vCPUs (AMD EPYC)."]}